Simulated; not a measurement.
{"formula": "Sb2Te3", "space_group": "R-3m", "property": "relaxed structure and ground state", "method": {"name": "PBEsol", "program": "VASP 6.6.1", "in_general": "The crystal is relaxed with density functional theory in VASP, a plane-wave PAW code, using PBEsol, a GGA functional, with spin. DFT starts from a learned potential's guess (PET-MAD or PET-OMat) where that lies near the starting structure, and from the starting structure too where the guess goes far. A few collinear magnetic orders are tried wherever a moment survives, and the relaxation keeps the starting symmetry unless such an order lowers it. All this is at 0 K, for perfectly ordered crystals, without zero-point energy, spin–orbit coupling, a Hubbard U or long-range dispersion forces. VASP gives the energies, forces and stresses, and our own optimiser moves the atoms and the cell, with the stress corrected for the finite cutoff."}, "values": {"volume_Å3_per_atom": 31.51, "density_g_per_cm3": 6.6, "formation_energy_eV_per_atom": -0.116, "band_gap_eV": 0.0, "magnetic_order": "none"}, "structure": {"cell": {"a": 4.274, "c": 29.872}, "sites": [["Sb", "6c", 0, 0, 0.3988], ["Te", "3a", 0, 0, 0], ["Te", "6c", 0, 0, 0.2107]], "relaxed_in": "PBEsol", "starting_structure": "a measured one from the Crystallography Open Database", "before_relaxation": {"space_group": "R-3m", "cell": {"a": 4.264, "c": 30.458}, "sites": [["Sb", "6c", 0, 0, 0.3988], ["Te", "3a", 0, 0, 0], ["Te", "6c", 0, 0, 0.2128]]}}, "measured": ["Measured at 302 K: a = 4.264 Å and c = 30.458 Å (Anderson and Krause, Acta Crystallographica B, 1974; COD 9007590). The relaxed volume is 1.5% smaller. In the measured cell, the relaxed fractional coordinates put every atom within 0.07 Å of its measured place."], "notes_on_the_results": {"notes": ["Relaxed Sb₂Te₃: space group R-3m, 5 atoms in the primitive cell, 31.51 Å³ per atom, 6.60 g/cm³", "Neighbours: Sb has 6 Te (3 at 3.00 and 3 at 3.15 Å) [SbTe₆ octahedron, angles 86 to 92°]. Te1 has 6 Sb at 3.15 Å. Te2 has 3 Sb at 3.00 Å.", "The strongest bonds, judged by their lengths, form layers, and the shortest contact between those is Te–Te at 3.61 Å.", "DFT ends in this structure both from the starting structure and from a learned potential's guess.", "Formation energy: −0.116 eV per atom, from rhombohedral Sb (space group R-3m) and trigonal Te (space group P3_121).", "Magnetism: no moments survive from a start with parallel spins.", "Band gap (PBEsol): none, or under 0.05 eV, as the valence and conduction bands touch or nearly do. They are at most 0.01 eV apart, and the search goes no further. The density of states at the Fermi level, averaged over about 0.1 eV, is under 0.02 per eV per atom."]}, "run_times": {"this_calculation": ["VASP, PBEsol single point, 2 runs (5 atoms, 49 k-points, spin-polarised, light settings): 15 to 17 s each on 16 vCPUs (AMD EPYC).", "The learned potential PET-OMat, finite-difference Hessian to precondition DFT's relaxation, 7 runs (5 atoms): 6 to 10 s each on 4 vCPUs (AMD EPYC), summing to 55 s.", "VASP, PBEsol relaxation, 7 runs (5 atoms): from 41 s (50 k-points, 3 steps) to 2.1 min (392 k-points, 4 steps) on 16 vCPUs, summing to 10 min.", "VASP, PBEsol single point with band energies, 6 runs (5 atoms, 200 k-points): from 23 s (bands at 40 k-points) to 3.0 min (bands at 594 k-points) on 16 vCPUs, summing to 6.6 min.", "Together these used 4.7 vCPU-hours."]}}